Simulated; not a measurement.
{"formula": "SrCr10O15", "space_group": "Cmce", "property": "refractive index and optical absorption", "method": {"name": "r²SCAN+U by independent particles, moved to HSE06's gap, without excitons, local fields, phonons or spin–orbit coupling", "program": "dft", "known_error": "We have no test on magnets, and in our tests on 54 other crystals with direct gaps over 1.2 eV, it missed the refractive index measured below the gap by 3% on average."}, "notes": ["Those differ slightly, which adds to the error of any difference between the runs, and can by itself fail a check.", "HSE06 can hold up moments and open a false gap in a compound that is really a metal, as many with one d electron or a mixed valence are.", "The onsets share the error of HSE06's gap. In our tests on 44 magnetic insulators of 3d metals, HSE06 missed the measured gap, mostly an edge of absorption, by 0.7 eV on average, and was usually too wide.", "The remaining notes are on the crystal's structure and ground state.", "In our tests on oxides, the gap in r²SCAN with a U missed measured ones by 0.5 eV on average, and was about as often too wide as too narrow.", "r²SCAN+U can choose the wrong magnetic order, or give one to a crystal that really has none."], "caution": "Some of these results are doubtful; see the notes after them.", "structure": {"cell": {"a": 11.47, "b": 10.147, "c": 9.369}, "sites": [["Sr", "4a", 0, 0, 0], ["Cr", "8f", 0, 0.1844, 0.3655], ["Cr", "16g", 0.1262, 0.0824, 0.6444], ["Cr", "16g", 0.2452, 0.1644, 0.1161], ["O", "4b", 0.5, 0, 0], ["O", "8d", 0.2533, 0, 0], ["O", "8e", 0.25, 0.3166, 0.25], ["O", "8f", 0, 0.1409, 0.7666], ["O", "16g", 0.1284, 0.2365, 0.5055], ["O", "16g", 0.1299, 0.0922, 0.2562]], "relaxed_in": "r²SCAN+U (U = 1 eV on Cr)", "starting_structure": "a measured one from the Crystallography Open Database"}, "values": {"refractive_index_at_long_wavelengths": 3.12, "electronic_permittivity": 9.88, "refractive_index_at_589_nm": 1.44, "refractive_index_at_589_nm_by_polarisation": {"along a": 1.75, "along b": 1.09, "along c": 1.6}, "birefringence_at_long_wavelengths": 0.894, "birefringence_at_589_nm": 1.109, "abbe_number": null, "onset_of_direct_absorption_at_1_per_μm_eV": 0.97, "onset_above_band_gap_eV": 0.08, "onset_of_direct_absorption_at_10_per_μm_eV": 1.16, "direct_absorption_at_589_nm_per_μm": 7.4, "efficiency_of_an_ideal_solar_cell_0.5_μm_thick_by_direct_absorption_percent": 27.7}, "ground_state": {"method": "r²SCAN+U", "program": "dft", "energy_above_hull_meV_per_atom": 65, "magnetic_order": "antiferromagnetic"}, "notes_on_the_results": {"notes": ["Every transition is moved up by 0.59 eV, which makes the least direct gap 0.89 eV, as in HSE06. That is also its band gap.", "The transition across r²SCAN+U's least direct gap is forbidden or nearly so: its Kane energy 2|p|²/m is under 0.01 eV. No transition at that point up to 3.0 eV higher has a mean Kane energy of 1 eV.", "The polarisations' onsets lie close together: their spread, from where one reaches 1 per μm to where all do, is 0.04 eV.", "Up to 8 eV, the mean ε₂, smoothed by 0.1 eV, has peaks of 24 at 1.3 eV and 6.1 at 6.8 eV.", "Light of 589 nm lies above the direct gap, so the index there is the real part of a complex one, which we haven't tested and which can change fast with the wavelength. The mean index rises by 0.6304 from 656 to 486 nm, for an Abbe number of 0.7, which doesn't count, since the crystal absorbs at or near those wavelengths.", "The mean indices, the absorption, its onsets and the efficiency are from n and k averaged over the three principal polarisations, whose permittivities are the eigenvalues of the complex tensor. The electronic permittivity is the mean of those eigenvalues in the static limit, and so needn't be the mean index squared. At 589 nm the three polarisations have indices of 0.80, 1.60 and 1.91, and coefficients 4πk/λ of 9.5, 7.9 and 4.7 per μm. The calculated state has less symmetry than the space group, so the principal polarisations aren't those that the space group singles out, and this spectrum is that of one domain. Where the polarisations differ much, a real film or powder can be far from their mean, depending on its grains' size and orientation.", "Sunlight (AM1.5G) offers 52.1 mA/cm² above the band gap of 0.89 eV, of which a film 500 nm thick on a mirror, with no reflection at its front, absorbs 50.0. With only the radiative loss of a perfect absorber with that gap, a film's efficiency would be 27.7%. That is as uncertain as the absorption near the edge.", "The shift exceeds the gap that it corrects, so the strength of the absorption near the edge is uncertain. Where that absorption is strong, the index is uncertain too, even at long wavelengths. In a magnet one shift for all transitions is crude, and those within an ion's own shell, which colour many such crystals, are missing. Its magnetic order, with its orbitals, has less symmetry than the given structure, and so adds to any difference between polarisations. Domains, or warmth, would average that part out.", "The order of its spins splits polarisations that the given structure makes alike, so the spread of the onsets is unsure, and the birefringence may owe something to that order.", "The remaining notes are on the crystal's structure and ground state.", "The lowest calculated mixture of competing phases rests on the fitted energy of Cr, with which that metal's compounds are usually off by 0.1 eV for each of its atoms, and seldom by over 0.3. Alloys and other metal-rich compounds of Cr are left out in r²SCAN+U, and one of them might lower the mixture.", "In its magnetic order, a distortion strains the crystal by up to 0.4% and shifts atoms by up to 0.06 Å, which is averaged out in the structure that is given."]}, "run_times": {"this_property": ["HSE06 single point (104 atoms, 4 k-points, spin-polarised): 2.5 min on 32 vCPUs (AMD EPYC).", "PBEsol+U single point, 6 runs (104 atoms, 4 k-points, spin-polarised): 65 s to 4.6 min each on 4 vCPUs, summing to 17 min.", "PBEsol+U search for the lowest filling of the orbitals (104 atoms, 4 k-points, spin-polarised, light settings): 2.7 min on 4 vCPUs (AMD EPYC 9R45).", "HSE06 single point (104 atoms, 4 k-points, spin-polarised): 32 min on 32 vCPUs (Intel Xeon).", "HSE06 single point with band energies (104 atoms, 4 k-points, bands at 5 k-points, spin-polarised): 3.3 min on 32 vCPUs (AMD EPYC).", "r²SCAN+U single point with independent-particle optics (104 atoms, 96 k-points, 48-point k-mesh for the optics, 958 bands, k·p interpolation between the k-points, spin-polarised): 9.5 min on 32 vCPUs (AMD EPYC).", "r²SCAN+U single point with independent-particle optics (104 atoms, 96 k-points, 1 k-point for the optics, 335 empty bands, spin-polarised): 68 min on 32 vCPUs (AMD EPYC).", "Together these used 63 vCPU-hours."]}}